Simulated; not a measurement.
{"formula": "AlO(OH)", "space_group": "Pnma", "property": "effective masses", "method": {"name": "r²SCAN without spin–orbit coupling or phonons, as the bare bands' conductivity masses, averaged over each edge's carriers at 300 K", "program": "The DFT code and BoltzTraP2 26.3.1", "known_error": "In our tests against HSE06 with spin–orbit coupling, r²SCAN's mean masses were 8% off for the electrons of 12 semiconductors and 13% off for the holes of nine, which were mostly too light."}, "notes": ["A carrier's mass is the harmonic mean over directions.", "The distance to the next band is the least at one k-point, among the states within 0.1 eV of the edge.", "The remaining notes are on the crystal's structure and ground state.", "The gap in r²SCAN is typically 20 to 30% too narrow, by our tests."], "structure": {"cell": {"a": 9.417, "b": 2.843, "c": 4.398}, "sites": [["Al", "4c", 0.1443, 0.25, 0.0466], ["O", "4c", 0.3014, 0.25, 0.7901], ["O", "4c", 0.4462, 0.25, 0.3035], ["H", "4c", 0.4114, 0.25, 0.0899]], "relaxed_in": "r²SCAN", "starting_structure": "a measured one from the Crystallography Open Database"}, "values": {"electron_mass_mₑ": 0.42, "electron_masses_by_direction_mₑ": {"along a": 0.41, "along b": 0.42, "along c": 0.42}, "electron_density_of_states_mass_mₑ": 0.41, "effective_density_of_conduction_states_at_300_K_per_cm3": 6.6e+18, "conduction_bottom_at": "Γ", "distance_to_the_next_conduction_band_eV": 2.03, "hole_mass_mₑ": 2.7, "hole_masses_by_direction_mₑ": {"along a": 1.8, "along c": 2.9, "along b": 5.2}, "hole_density_of_states_mass_mₑ": 3.4, "effective_density_of_valence_states_at_300_K_per_cm3": 1.6e+20, "valence_top_at": "Γ", "distance_to_the_next_valence_band_eV": 0.13}, "ground_state": {"method": "r²SCAN", "program": "dft", "energy_above_hull_meV_per_atom": 0, "magnetic_order": "none"}, "run_times": {"this_property": ["r²SCAN single point with band energies, 2 runs (16 atoms, 80 k-points): 8 s (bands at 29 k-points) and 11 s (bands at 88 k-points) on 4 vCPUs (AMD EPYC).", "r²SCAN single point with band energies, 4 runs (16 atoms, 80 k-points): from 6 s (bands at 201 k-points) to 9 s (bands at 320 k-points) on 16 vCPUs (AMD EPYC), summing to 31 s.", "BoltzTraP2, band interpolation and Boltzmann transport (16 atoms, 4 bands, 501 irreducible k-points): 45 s on 4 vCPUs (AMD EPYC).", "Together these used 13 vCPU-minutes."]}}